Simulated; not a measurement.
{"formula": "Ba2BiSbO6", "space_group": "C2/m", "property": "point defect", "of": {"defect": "Bi vacancy"}, "method": {"name": "r²SCAN supercell at one k-point, searched from several starting structures in PBEsol, corrected for its size, and set against HSE06's band edges", "program": "VASP 6.6.1, with our DFT code for the band edges and the permittivity, and pydefect 0.10.1 for the correction", "known_error": "This sort of defect wasn't checked systematically, but donors' levels deeper than 0.1 eV were 0.4 eV from measured ones on average, and anion vacancies' 0.6 eV; formation energies were 0.5 eV off for Schottky and Frenkel pairs, nearly all in halides, and a like calculation of neutral oxygen vacancies was 0.8 eV off."}, "notes": ["Charges from +1 to −3 were calculated, in a supercell of 60 atoms whose images lie 10.5 Å apart. There, at one mean-value k-point, away from Γ, VASP relaxed 31 defect structures with PBEsol, and then, with r²SCAN, the best at each charge that the defect held. A relaxation stops, often at its first step in the second functional, once it is predicted to gain under 4 meV more in the first or 8 meV in the second, and that gain is counted. One that runs out of steps may have up to 50 meV left. The size correction (after Kumagai and Oba) uses a static permittivity of 28 to 32 by axis.", "The remaining notes are on the crystal's structure and ground state.", "With spin–orbit coupling a gap in r²SCAN is usually too narrow, so it needn't be nearer the real one than the gap without."], "caution": "Some of these results are doubtful; see the notes after them.", "structure": {"cell": {"a": 10.465, "b": 6.041, "c": 6.094, "beta": 125.32}, "sites": [["Ba", "4i", 0.2489, 0, 0.7459], ["Bi", "2a", 0, 0, 0], ["Sb", "2d", 0, 0.5, 0.5], ["O", "4i", 0.2692, 0, 0.2141], ["O", "8j", 0.0294, 0.2666, 0.2999]], "relaxed_in": "r²SCAN", "starting_structure": "a measured one from the Crystallography Open Database"}, "values": {"host_band_gap_eV": 2.81, "stable_charges": null, "transition_levels": [{"charges": "0/-3", "above_valence_band_eV": null, "below_conduction_band_eV": null}], "formation_energy_with_fermi_level_at_valence_band_top_eV": {"0": null, "-3": 3.75}, "formation_energy_with_fermi_level_in_mid_gap_eV": -0.46, "growth_for_these_energies": {"favours_the_defect": "most", "chemical_potentials_from_elements_at_0_K_eV": {"Bi": -2.08}, "in_equilibrium_with": ["O₂ gas at 1000 K and 1 bar", "solid Ba₄Sb₂O₉ (structure by analogy)"]}, "opposite_growth": {"chemical_potentials_from_elements_at_0_K_eV": {"Bi": 0.0}, "in_equilibrium_with": ["elemental Bi"], "adds_to_formation_energy_eV": 2.08}}, "ground_state": {"method": "r²SCAN", "program": "our DFT code", "energy_above_hull_meV_per_atom": 0, "magnetic_order": "none"}, "notes_on_the_results": {"notes": ["Aligned by the mean electrostatic potential, HSE06's valence-band top lies 0.41 eV below r²SCAN's, and its conduction-band bottom 0.14 eV above r²SCAN's, whose gap is 2.25 eV with the supercell's settings. These values leave out spin–orbit coupling, which narrows the ground state's gap by 0.26 eV. Unless it is said below, a deep level stays put while those edges move, so its depth changes by that edge's shift.", "The level (0/−3) isn't given: a further hole may well be held like the one before it, but this method can't show how deeply. At a charge of +1 the hole has a wide orbital made of the band's own states, so that hole's energy is counted from the valence-band top, and moves with it from r²SCAN to HSE06.", "At a charge of −3, its 6 nearest O (at first 2.32 Å away) move about 0.05 Å outwards. At a charge of +1, its 6 nearest O (at first 2.32 Å away) move about 0.1 Å outwards.", "At a charge of +1 at least one starting structure didn't settle, or rearranged the whole cell, and is left out. At a charge of −1 or above, the vacancy's holes can bond the anions around it in many ways. So further starting structures brought those anions together, or moved one towards the empty site. The most promising new structures, if any, were also relaxed in r²SCAN, and count where it finds them clearly lower. A still lower one isn't ruled out.", "These further numbers aren't settled. By r²SCAN's own states, at +1, −1, −2 and −3, (+1/−3) lies 0.19 eV above the valence-band top, and the metastable (−1/−2) lies 0.50 eV below the conduction-band bottom. A carrier in a wide orbital is counted from its band edge there, and moves with it from r²SCAN to HSE06. The energy of so spread a hole depends on the cell. At its one k-point, the perfect crystal's highest filled level lies 0.05 eV below the valence-band top.", "A charge of −1 may be stable too, since there is only a bound on its energy. Whether a charge more positive than 0 is stable isn't known, since that turns on an energy that this method can't give.", "These numbers aren't settled, and are only for information. The charges that came out stable are +1 and −3. With the Fermi level at the valence-band top, the formation energy came out at 2.98 eV at a charge of +1 and 3.60 eV or less at 0. A bound isn't a run's energy, but that of the next charge with a weakly bound carrier added. Counted from the valence-band top, the runs put the level (+1/−3) at 0.19 eV.", "O₂ is taken as no richer than at 1000 K and 1 bar, and all else is at 0 K. With the Fermi level less than 1.56 eV below the conduction-band bottom its energy is below zero, so it would form until it had pushed the Fermi level back.", "The size correction reaches 1.6 eV, so the energy at a charge of −3 is less sure. In such a compound of Bi, HSE06's gap may be too wide as well as too narrow, and the levels' depths err with it. The edges' error also passes into the formation energies of charged states, and of those with a shallow or localised carrier.", "The remaining notes are on the crystal's structure and ground state.", "Without spin–orbit coupling, a wide gap in r²SCAN of an oxide of Bi is typically within about 10% of the measured edge of absorption."]}, "run_times": {"this_property": ["Our DFT code, r²SCAN single point (10 atoms, 4×4×4 k-mesh): 8 s on 4 vCPUs (AMD EPYC).", "Our DFT code, HSE06 single point with band energies (10 atoms, 4×4×4 k-mesh, bands at 3 k-points): 40 s on 16 vCPUs (AMD EPYC).", "Our DFT code, r²SCAN single point with band energies (10 atoms, 5×5×5 k-mesh, bands at 4 k-points): 10 s on 4 vCPUs (AMD EPYC).", "Our DFT code, r²SCAN DFPT Γ-point phonons, permittivity and Born charges with their ground state (10 atoms, 4×4×4 k-mesh, further k-points of its own for the field's response): 22 s on 16 vCPUs (AMD EPYC).", "pydefect, finite-size charge corrections, 37 runs: 2 to 3 s each on 4 vCPUs, summing to 90 s.", "Its runs, timed or not, include those on the perfect crystal, and any on an element, but not those behind its hull of competing phases."]}}